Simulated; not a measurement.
{"formula": "CsRb2HfBr8", "space_group": "P2/m", "property": "relaxed structure and formation energy", "method": {"name": "r²SCAN+rVV10", "program": "dft"}, "notes": ["A learned potential took the relaxation's first steps, and DFT finished it. No distortion of lower symmetry was looked for, except any that an order of spins or orbitals brings, so the crystal may be unstable against one.", "The values with spin–orbit coupling rest on a further run, with no atom moved. All the others leave it out.", "The hull is built from a list of measured and predicted phases of these elements, in the same method. Most of those were relaxed by a learned potential and then loosely by DFT, which in a few left the potential's cell as it was.", "In our tests the cohesive energies of 22 transition metals missed by 0.4 eV per atom on average, and a compound carries its elements' errors in proportion.", "The states at the Fermi level are averaged over about 0.1 eV.", "A label such as Br1 counts that element's sites, in the structure's order.", "The formation energy is relative to bcc Cs, bcc Rb, hcp Hf and solid Br₂.", "Our list of phases has no other structure of this formula, so none was compared."], "caution": "Some of these results are doubtful; see the notes after them.", "values": {"formation_energy_eV_per_atom": -1.719, "energy_above_hull_meV_per_atom": 44, "cohesive_energy_eV_per_atom": 3.47, "band_gap_eV": 0.0, "states_at_fermi_level_per_eV_per_atom": 0.05, "unenhanced_sommerfeld_coefficient_mJ_per_K2_per_mol_of_atoms": 0.11, "density_g_per_cm3": 4.54, "volume_Å3_per_atom": 34.21, "magnetic_order": "none", "formation_energy_with_spin_orbit_eV_per_atom": -1.716, "band_gap_with_spin_orbit_eV": 0.0, "states_at_fermi_level_with_spin_orbit_per_eV_per_atom": 0.05, "dimensions_of_bonding": 3, "is_polar": false, "nearest_neighbours_Å": {"Hf–Br": 2.6, "Br–Br": 2.94, "Rb–Br": 3.31, "Cs–Br": 3.85}, "neighbours": {"Cs": "12 Br at 3.85 to 3.98 Å [distorted CsBr₁₂ icosahedron]", "Rb": "10 Br at 3.31 to 3.69 Å", "Hf": "6 Br (4 at 2.60 and 2 at 2.62 Å) [HfBr₆ octahedron]", "Br1": "1 Hf at 2.62 Å, 2 Rb at 3.69 Å and 2 Cs at 3.85 and 3.98 Å", "Br2": "2 Br at 2.94 and 3.10 Å, 2 Rb at 3.31 Å and 2 Cs at 3.95 Å", "Br3": "1 Hf at 2.60 Å, 3 Rb (1 at 3.41, 1 at 3.57 and 1 at 3.59 Å) and 1 Cs at 3.92 Å"}, "lowest_mixture_of_other_formulas": [{"formula": "Cs2HfBr6", "space_group": "Fm-3m", "share_of_atoms": 0.375, "formation_energy_eV_per_atom": -1.926, "structure_is_from": "the Materials Project"}, {"formula": "Rb2HfBr6", "space_group": "Fm-3m", "share_of_atoms": 0.375, "formation_energy_eV_per_atom": -1.863, "structure_is_by_analogy": true}, {"formula": "RbBr3", "space_group": "Pnma", "share_of_atoms": 0.167, "formation_energy_eV_per_atom": -1.063, "structure_is_by_analogy": true}, {"formula": "RbBr", "space_group": "Pm-3m", "share_of_atoms": 0.083, "formation_energy_eV_per_atom": -1.985, "structure_is_from": "the Materials Project"}], "energy_above_that_mixture_meV_per_atom": 44}, "structure": {"cell": {"a": 6.045, "b": 7.334, "c": 9.695, "beta": 107.23}, "sites": [["Cs", "1a", 0, 0, 0], ["Rb", "2n", 0.3478, 0.5, 0.6841], ["Hf", "1c", 0, 0, 0.5], ["Br", "2m", 0.359, 0, 0.7318], ["Br", "2n", 0.2439, 0.5, 0.0008], ["Br", "4o", 0.1776, 0.2497, 0.3737]], "relaxed_in": "r²SCAN+rVV10", "before_relaxation": {"source": "a calculated one from the Alexandria database", "space_group": "P2/m", "cell": {"a": 6.209, "b": 7.566, "c": 10.134, "beta": 106.47}, "sites": [["Cs", "1a", 0, 0, 0], ["Rb", "2n", 0.3418, 0.5, 0.6881], ["Hf", "1c", 0, 0, 0.5], ["Br", "2m", 0.343, 0, 0.724], ["Br", "2n", 0.2449, 0.5, 0.0025], ["Br", "4o", 0.1814, 0.2454, 0.3831]]}}, "notes_on_the_results": {"notes": ["The RbBr in the mixture lies 3 meV per atom below its usual form, which is in space group Fm-3m (COD 9009737).", "No lower state came from starting with parallel spins.", "Its Fermi level lies about 1.1 eV below a gap of about 1.2 eV, with 1 hole between them for every 12 atoms.", "In our runs, under 1% of the halogen-rich crystals that began from a measured structure were metals without moments. So the real crystal may distort, split its valences or take moments, and have a gap, though HSE06 seldom opened one in such a metal's own structure."], "on_the_method": {"known_error": "On compounds with a large volume per atom in our tests, it missed measured formation enthalpies by 0.06 eV per atom and volumes by 1.7% on average. Its competing phases and elements may have used any of our builds. Put on one zero, their energies agreed within 0.13 meV per atom in nine of ten, but about one magnetic run in fifty ended in another state."}}, "run_times": {"relaxation_and_ground_state": ["The learned potential PET-MAD, first guess at the structure, which DFT may not use (12 atoms): 15 s on 4 vCPUs (AMD EPYC).", "r²SCAN+rVV10 single point, 2 runs (12 atoms): 12 s (54 k-points, light settings) and 22 s (24 k-points, spin-polarised) on 4 vCPUs (Intel Xeon).", "r²SCAN+rVV10 single point, 3 runs (12 atoms): from 9 s (54 k-points, spin-polarised, light settings) to 19 s (216 k-points) on 16 vCPUs (Intel Xeon), summing to 39 s.", "r²SCAN+rVV10 relaxation (12 atoms, 90 k-points, 7 steps): 28 s on 16 vCPUs (Intel Xeon).", "r²SCAN+rVV10 single point with band energies (12 atoms, 120 k-points, bands at 182 k-points): 20 s on 16 vCPUs (Intel Xeon).", "r²SCAN+rVV10 single point with density of states (12 atoms, 54 k-points, 432-point k-mesh for the density of states): 20 s on 16 vCPUs (Intel Xeon).", "r²SCAN+rVV10+SOC single point with density of states (12 atoms, 54 k-points, 432-point k-mesh for the density of states): 76 s on 16 vCPUs (Intel Xeon).", "Together these used 52 vCPU-minutes."]}}